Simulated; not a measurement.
{"formula": "NbV2Te6", "space_group": "C2/m", "property": "relaxed structure and formation energy", "method": {"name": "r²SCAN+rVV10", "program": "dft", "known_error": "On layered crystals in our tests, it missed measured formation enthalpies by 0.08 eV per atom and volumes by 1.9% on average. Its competing phases and elements may have used any of our builds. Put on one zero, their energies agreed within 0.13 meV per atom in nine of ten, but about one magnetic run in fifty ended in another state."}, "notes": ["The values with spin–orbit coupling rest on a further run, with no atom moved and the spins started along c. All the others leave it out.", "The hull is built from a list of measured and predicted phases of these elements, in the same method. Most of those were relaxed by a learned potential and then loosely by DFT, which in a few left the potential's cell as it was.", "In our tests the cohesive energies of 22 transition metals missed by 0.4 eV per atom on average, and a compound carries its elements' errors in proportion.", "The states at the Fermi level are averaged over about 0.1 eV.", "A label such as Te1 counts that element's sites, in the structure's order.", "The formation energy is relative to bcc Nb, bcc V and trigonal Te.", "Our list of phases has no other structure of this formula, so none was compared.", "r²SCAN+rVV10 can give a metal moments that are too large, or that the real one lacks, and can choose the wrong order."], "caution": "Some of these results are doubtful; see the notes after them.", "structure": {"cell": {"a": 17.502, "b": 3.587, "c": 8.228, "beta": 110.93}, "sites": [["Nb", "2a", 0, 0, 0], ["V", "4i", 0.3395, 0, 0.6784], ["Te", "4i", 0.17, 0, 0.0842], ["Te", "4i", 0.1699, 0, 0.5778], ["Te", "4i", 0.4971, 0, 0.2572]], "relaxed_in": "r²SCAN+rVV10", "before_relaxation": {"source": "a calculated one from the Alexandria database", "space_group": "C2/m", "cell": {"a": 17.798, "b": 3.564, "c": 8.34, "beta": 113.23}, "sites": [["Nb", "2a", 0, 0, 0], ["V", "4i", 0.3549, 0, 0.7198], ["Te", "4i", 0.1697, 0, 0.0692], ["Te", "4i", 0.1829, 0, 0.551], ["Te", "4i", 0.4962, 0, 0.261]]}}, "values": {"formation_energy_eV_per_atom": -0.473, "energy_above_hull_meV_per_atom": 73, "cohesive_energy_eV_per_atom": 3.99, "band_gap_eV": 0.0, "states_at_fermi_level_per_eV_per_atom": 0.31, "unenhanced_sommerfeld_coefficient_mJ_per_K2_per_mol_of_atoms": 0.74, "density_g_per_cm3": 6.61, "volume_Å3_per_atom": 26.8, "magnetic_order": "antiferromagnetic", "kind_of_order_is_decided_in_this_method": true, "net_moment_μB_per_formula_unit": 0.0, "formation_energy_with_spin_orbit_eV_per_atom": -0.471, "band_gap_with_spin_orbit_eV": 0.0, "states_at_fermi_level_with_spin_orbit_per_eV_per_atom": 0.31, "dimensions_of_bonding": 2, "is_polar": false, "nearest_neighbours_Å": {"V–Te": 2.7, "Nb–Te": 2.79}, "neighbours": {"Nb": "6 Te (4 at 2.79 and 2 at 2.80 Å) [NbTe₆ octahedron, angles 80 to 100°]", "V": "6 Te at 2.70 to 2.78 Å [VTe₆ octahedron, angles 82 to 101°]", "Te1": "2 V at 2.70 Å and 1 Nb at 2.80 Å", "Te2": "3 V (2 at 2.73 and 1 at 2.78 Å)", "Te3": "1 V at 2.72 Å and 2 Nb at 2.79 Å"}, "shortest_distances_of_other_pairs_Å": {"Nb–V": 3.58, "Nb–Nb": 3.59, "V–V": 3.59}, "lowest_mixture_of_other_formulas": [{"formula": "VTe2", "space_group": "Pa-3", "share_of_atoms": 0.667, "formation_energy_eV_per_atom": -0.547, "structure_is_by_analogy": true}, {"formula": "NbTe2", "space_group": "C2/m", "share_of_atoms": 0.333, "formation_energy_eV_per_atom": -0.547, "structure_is_from": "the Materials Project"}], "energy_above_that_mixture_meV_per_atom": 73}, "notes_on_the_results": {"notes": ["DFT reaches this structure both by itself and after a learned potential has taken the relaxation's first steps. No distortion of lower symmetry was looked for, except any that an order of spins or orbitals brings, so the crystal may be unstable against one.", "Through its 6 Te, Nb shares edges with 2 Nb and 4 V. Through its 6 Te, V shares edges with 2 Nb and 4 V.", "The strongest bonds, judged by their lengths, form layers, and the shortest contact between those is Te–Te at 3.96 Å.", "The relaxed crystal is itself among the listed phases, one from Alexandria.", "Against the structure on which the magnetic orders were first compared, the lowest one's relaxation strains the crystal by up to 1.5% and shifts atoms by up to 0.08 Å."]}, "run_times": {"relaxation_and_ground_state": ["The learned potential PET-OMat, first guess at the structure, which DFT may not use (9 atoms): 13 s on 4 vCPUs (AMD EPYC).", "r²SCAN+rVV10 single point, 3 runs (9 atoms): from 15 s (160 k-points, light settings) to 19 s (40 k-points, spin-polarised) on 4 vCPUs (AMD EPYC), summing to 52 s.", "r²SCAN+rVV10 single point, 24 runs (spin-polarised, light settings): from 6 s (9 atoms, 160 k-points) to 86 s (36 atoms, 60 k-points) on 16 vCPUs (AMD EPYC), summing to 7.8 min.", "r²SCAN+rVV10 relaxation, 7 runs (spin-polarised): from 19 s (9 atoms, 64 k-points, 8 steps) to 83 s (18 atoms, 180 k-points, 4 steps) on 16 vCPUs (AMD EPYC), summing to 5.7 min.", "r²SCAN+rVV10 single point with band energies (18 atoms, 180 k-points, bands at 125 k-points, spin-polarised): 97 s on 16 vCPUs (AMD EPYC).", "r²SCAN+rVV10 single point with density of states (18 atoms, 54 k-points, 432-point k-mesh for the density of states, spin-polarised): 50 s on 16 vCPUs (AMD EPYC).", "r²SCAN+rVV10+SOC single point with density of states (18 atoms, 54 k-points, 432-point k-mesh for the density of states): 2.3 min on 16 vCPUs (AMD EPYC).", "Together these used 4.9 vCPU-hours."]}}